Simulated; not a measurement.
{"series": "HF splitting across Si–Si in amorphous films", "what_changes": "the film", "about": "These values are gathered from the members' own records, and the series may have further members that aren't given here. A pair of members is compared in the methods that have both. The methods disagree on it if two put it in opposite orders, each by more than any stated margin, and it's otherwise too close to tell if one is within that margin. Signs are counted likewise. A percentage is null where the mean size is within the margin. Agreement between methods doesn't show that they're right.", "quantities": [{"quantity": "the lowest top over the free gas, in eV", "methods_and_checks": ["Plane-wave PAW DFT in VASP 6.6.1, at Γ, in periodic amorphous cells with no surface, which a learned potential quenched or annealed and DFT relaxed. The learned potential PET-MAD searched the bonds, and r²SCAN+rVV10 repeated a few. The other methods are single points at its structures. A molecule H–Y splits across a bond M–X, to give M–Y and X–H. It reacts, with no second one to help it, and energies have no zero-point term. A top is a path's highest saddle, and its barrier counts from the lowest minimum found before it, inside the film. A lowest value is among the few bonds that DFT repeated, and a typical one is a mean over about three near the potential's median. Energies over the free gas include the strain of making room in a cell of fixed volume, which a surface would spare, and which can outweigh the bonds' own energies in a dense film or for a large molecule. At a metal, Y usually ends among several cations, of which M is only one and needn't be the nearest, so a film's different bonds can give much the same products. In a silicate X may have no second Si, so that the reaction there cuts no bridge between two Si. These reactions missed our thin check against measurements: the lowest energies of reaction were about 1.1 eV (530%) too low, the measured ones lay between our lowest and typical ones, and one of three orders was wrong. In small molecules all four functionals put such tops about 0.2 eV (15%) under CCSD(T)'s, so their agreement doesn't bound the error. A typical value is also unsure by about 0.2 eV (11 to 27%), from the choice of bonds. In films with a metal, a harder search moved values by up to 0.4 eV (about half their size), and a large molecule's typical ones by far more."], "members": [{"member": "amorphous SiOₓ with x = 1.5", "r²SCAN+rVV10": 0.54, "r²SCAN": 0.68, "rev-vdW-DF2": 0.55, "PBE0-D3(BJ)": 0.84}, {"member": "amorphous SiOₓ with x = 1.75", "note": "The path's stretches weren't all joined by saddles' own descents, so it may have a further hump.", "r²SCAN+rVV10": 0.98, "r²SCAN": 1.13, "rev-vdW-DF2": 1.1, "PBE0-D3(BJ)": 1.32}, {"member": "hydrogenated amorphous silicon carbide (SiC:H) with 42% H", "r²SCAN+rVV10": 0.67, "r²SCAN": 0.82, "rev-vdW-DF2": 0.7, "PBE0-D3(BJ)": 0.89}, {"member": "hydrogenated amorphous silicon, with 10% H", "r²SCAN": 0.37, "rev-vdW-DF2": 0.19, "PBE0-D3(BJ)": 0.39}, {"member": "silicon-rich hydrogenated amorphous silicon nitride (SiN:H) with 13% H", "r²SCAN": 0.36, "rev-vdW-DF2": 0.34, "PBE0-D3(BJ)": 0.35}]}, {"quantity": "the barrier at the bond with the lowest top, in eV", "methods_and_checks": ["Plane-wave PAW DFT in VASP 6.6.1, at Γ, in periodic amorphous cells with no surface, which a learned potential quenched or annealed and DFT relaxed. The learned potential PET-MAD searched the bonds, and r²SCAN+rVV10 repeated a few. The other methods are single points at its structures. A molecule H–Y splits across a bond M–X, to give M–Y and X–H. It reacts, with no second one to help it, and energies have no zero-point term. A top is a path's highest saddle, and its barrier counts from the lowest minimum found before it, inside the film. A lowest value is among the few bonds that DFT repeated, and a typical one is a mean over about three near the potential's median. Energies over the free gas include the strain of making room in a cell of fixed volume, which a surface would spare, and which can outweigh the bonds' own energies in a dense film or for a large molecule. At a metal, Y usually ends among several cations, of which M is only one and needn't be the nearest, so a film's different bonds can give much the same products. In a silicate X may have no second Si, so that the reaction there cuts no bridge between two Si. These reactions missed our thin check against measurements: the lowest energies of reaction were about 1.1 eV (530%) too low, the measured ones lay between our lowest and typical ones, and one of three orders was wrong. In small molecules all four functionals put such tops about 0.2 eV (15%) under CCSD(T)'s, so their agreement doesn't bound the error. A typical value is also unsure by about 0.2 eV (11 to 27%), from the choice of bonds. In films with a metal, a harder search moved values by up to 0.4 eV (about half their size), and a large molecule's typical ones by far more."], "members": [{"member": "amorphous SiOₓ with x = 1.5", "r²SCAN+rVV10": 1.11, "r²SCAN": 1.11, "rev-vdW-DF2": 1.03, "PBE0-D3(BJ)": 1.3}, {"member": "amorphous SiOₓ with x = 1.75", "note": "The path's stretches weren't all joined by saddles' own descents, so it may have a further hump.", "r²SCAN+rVV10": 1.51, "r²SCAN": 1.51, "rev-vdW-DF2": 1.5, "PBE0-D3(BJ)": 1.69}, {"member": "hydrogenated amorphous silicon carbide (SiC:H) with 42% H", "r²SCAN+rVV10": 1.08, "r²SCAN": 1.09, "rev-vdW-DF2": 1.06, "PBE0-D3(BJ)": 1.22}, {"member": "hydrogenated amorphous silicon, with 10% H", "r²SCAN+rVV10": 0.29, "r²SCAN": 0.29, "rev-vdW-DF2": 0.19, "PBE0-D3(BJ)": 0.37}, {"member": "silicon-rich hydrogenated amorphous silicon nitride (SiN:H) with 13% H", "r²SCAN+rVV10": 0.95, "r²SCAN": 0.94, "rev-vdW-DF2": 1.01, "PBE0-D3(BJ)": 1.01}], "agreement": {"margin": 0.1, "all methods": {"on_each_member's_sign": {"agree": 5, "disagree": 0}, "on_each_pair's_order": {"agree": 7, "disagree": 0, "too_close_to_tell": 3}}, "r²SCAN against r²SCAN+rVV10": {"on_each_member's_sign": {"agree": 5, "disagree": 0}, "on_each_pair's_order": {"agree": 9, "disagree": 0, "too_close_to_tell": 1}, "mean_difference": 0.0, "mean_absolute_difference_as_percent_of_the_mean_size": 0.4, "mean_absolute_difference_in_changes_between_members_as_percent_of_their_mean_size": 1.5}, "rev-vdW-DF2 against r²SCAN+rVV10": {"on_each_member's_sign": {"agree": 5, "disagree": 0}, "on_each_pair's_order": {"agree": 7, "disagree": 0, "too_close_to_tell": 3}, "mean_difference": -0.03, "mean_absolute_difference_as_percent_of_the_mean_size": 5.5, "mean_absolute_difference_in_changes_between_members_as_percent_of_their_mean_size": 15.0}, "PBE0-D3(BJ) against r²SCAN+rVV10": {"on_each_member's_sign": {"agree": 5, "disagree": 0}, "on_each_pair's_order": {"agree": 9, "disagree": 0, "too_close_to_tell": 1}, "mean_difference": 0.13, "mean_absolute_difference_as_percent_of_the_mean_size": 13.2, "mean_absolute_difference_in_changes_between_members_as_percent_of_their_mean_size": 13.8}}}, {"quantity": "the lowest energy of reaction, in eV", "methods_and_checks": ["Plane-wave PAW DFT in VASP 6.6.1, at Γ, in periodic amorphous cells with no surface, which a learned potential quenched or annealed and DFT relaxed. The learned potential PET-MAD searched the bonds, and r²SCAN+rVV10 repeated a few. The other methods are single points at its structures. A molecule H–Y splits across a bond M–X, to give M–Y and X–H. It reacts, with no second one to help it, and energies have no zero-point term. A top is a path's highest saddle, and its barrier counts from the lowest minimum found before it, inside the film. A lowest value is among the few bonds that DFT repeated, and a typical one is a mean over about three near the potential's median. Energies over the free gas include the strain of making room in a cell of fixed volume, which a surface would spare, and which can outweigh the bonds' own energies in a dense film or for a large molecule. At a metal, Y usually ends among several cations, of which M is only one and needn't be the nearest, so a film's different bonds can give much the same products. In a silicate X may have no second Si, so that the reaction there cuts no bridge between two Si. These reactions missed our thin check against measurements: the lowest energies of reaction were about 1.1 eV (530%) too low, the measured ones lay between our lowest and typical ones, and one of three orders was wrong. In small molecules all four functionals put such tops about 0.2 eV (15%) under CCSD(T)'s, so their agreement doesn't bound the error. A typical value is also unsure by about 0.2 eV (11 to 27%), from the choice of bonds. In films with a metal, a harder search moved values by up to 0.4 eV (about half their size), and a large molecule's typical ones by far more."], "members": [{"member": "amorphous SiOₓ with x = 1.5", "r²SCAN+rVV10": -1.96, "r²SCAN": -1.81, "rev-vdW-DF2": -1.65, "PBE0-D3(BJ)": -1.7}, {"member": "amorphous SiOₓ with x = 1.75", "r²SCAN+rVV10": -1.98, "r²SCAN": -1.85, "rev-vdW-DF2": -1.62, "PBE0-D3(BJ)": -1.74}, {"member": "hydrogenated amorphous silicon carbide (SiC:H) with 42% H", "r²SCAN+rVV10": -2.19, "r²SCAN": -2.04, "rev-vdW-DF2": -1.85, "PBE0-D3(BJ)": -1.92}, {"member": "hydrogenated amorphous silicon, with 10% H", "r²SCAN+rVV10": -2.29, "r²SCAN": -2.18, "rev-vdW-DF2": -2.05, "PBE0-D3(BJ)": -2.19}, {"member": "silicon-rich hydrogenated amorphous silicon nitride (SiN:H) with 13% H", "r²SCAN+rVV10": -3.4, "r²SCAN": -3.25, "rev-vdW-DF2": -3.09, "PBE0-D3(BJ)": -3.13}], "agreement": {"margin": 0.1, "all methods": {"on_each_member's_sign": {"agree": 5, "disagree": 0}, "on_each_pair's_order": {"agree": 8, "disagree": 0, "too_close_to_tell": 2}}, "r²SCAN against r²SCAN+rVV10": {"on_each_member's_sign": {"agree": 5, "disagree": 0}, "on_each_pair's_order": {"agree": 8, "disagree": 0, "too_close_to_tell": 2}, "mean_difference": 0.138, "mean_absolute_difference_as_percent_of_the_mean_size": 5.8, "mean_absolute_difference_in_changes_between_members_as_percent_of_their_mean_size": 3.1}, "rev-vdW-DF2 against r²SCAN+rVV10": {"on_each_member's_sign": {"agree": 5, "disagree": 0}, "on_each_pair's_order": {"agree": 8, "disagree": 0, "too_close_to_tell": 2}, "mean_difference": 0.312, "mean_absolute_difference_as_percent_of_the_mean_size": 13.2, "mean_absolute_difference_in_changes_between_members_as_percent_of_their_mean_size": 8.5}, "PBE0-D3(BJ) against r²SCAN+rVV10": {"on_each_member's_sign": {"agree": 5, "disagree": 0}, "on_each_pair's_order": {"agree": 8, "disagree": 0, "too_close_to_tell": 2}, "mean_difference": 0.228, "mean_absolute_difference_as_percent_of_the_mean_size": 9.6, "mean_absolute_difference_in_changes_between_members_as_percent_of_their_mean_size": 11.6}}}, {"quantity": "a typical top over the free gas, in eV", "methods_and_checks": ["Plane-wave PAW DFT in VASP 6.6.1, at Γ, in periodic amorphous cells with no surface, which a learned potential quenched or annealed and DFT relaxed. The learned potential PET-MAD searched the bonds, and r²SCAN+rVV10 repeated a few. The other methods are single points at its structures. A molecule H–Y splits across a bond M–X, to give M–Y and X–H. It reacts, with no second one to help it, and energies have no zero-point term. A top is a path's highest saddle, and its barrier counts from the lowest minimum found before it, inside the film. A lowest value is among the few bonds that DFT repeated, and a typical one is a mean over about three near the potential's median. Energies over the free gas include the strain of making room in a cell of fixed volume, which a surface would spare, and which can outweigh the bonds' own energies in a dense film or for a large molecule. At a metal, Y usually ends among several cations, of which M is only one and needn't be the nearest, so a film's different bonds can give much the same products. In a silicate X may have no second Si, so that the reaction there cuts no bridge between two Si. These reactions missed our thin check against measurements: the lowest energies of reaction were about 1.1 eV (530%) too low, the measured ones lay between our lowest and typical ones, and one of three orders was wrong. In small molecules all four functionals put such tops about 0.2 eV (15%) under CCSD(T)'s, so their agreement doesn't bound the error. A typical value is also unsure by about 0.2 eV (11 to 27%), from the choice of bonds. In films with a metal, a harder search moved values by up to 0.4 eV (about half their size), and a large molecule's typical ones by far more."], "members": [{"member": "amorphous SiOₓ with x = 1.5", "note": "It's over 3 bonds. A doubt at one of them: The path's own end is only 0.17 eV under its top, so the way on to the products' lowest form may pass higher.", "r²SCAN+rVV10": 1.18, "r²SCAN": 1.35, "rev-vdW-DF2": 1.21, "PBE0-D3(BJ)": 1.47}, {"member": "amorphous SiOₓ with x = 1.75", "note": "It's over 3 bonds. The potential found a path of this reaction's own at only 12 of 24 random bonds.", "r²SCAN+rVV10": 1.48, "r²SCAN": 1.63, "rev-vdW-DF2": 1.56, "PBE0-D3(BJ)": 1.76}, {"member": "hydrogenated amorphous silicon carbide (SiC:H) with 42% H", "note": "It's over 3 bonds. The potential found a path of this reaction's own at only 23 of 40 random bonds. M and X stay bonded at 1 of them.", "r²SCAN+rVV10": 1.61, "r²SCAN": 1.78, "rev-vdW-DF2": 1.62, "PBE0-D3(BJ)": 1.8}, {"member": "hydrogenated amorphous silicon, with 10% H", "note": "It's over 2 bonds. The potential found a path of this reaction's own at only 14 of 24 random bonds.", "r²SCAN+rVV10": 1.44, "r²SCAN": 1.6, "rev-vdW-DF2": 1.31, "PBE0-D3(BJ)": 1.63}, {"member": "silicon-rich hydrogenated amorphous silicon nitride (SiN:H) with 13% H", "note": "It's over 3 bonds. The potential found a path of this reaction's own at only 12 of 24 random bonds.", "r²SCAN+rVV10": 1.46, "r²SCAN": 1.65, "rev-vdW-DF2": 1.49, "PBE0-D3(BJ)": 1.68}], "agreement": {"margin": 0.1, "all methods": {"on_each_member's_sign": {"agree": 5, "disagree": 0}, "on_each_pair's_order": {"agree": 5, "disagree": 0, "too_close_to_tell": 5}}, "r²SCAN against r²SCAN+rVV10": {"on_each_member's_sign": {"agree": 5, "disagree": 0}, "on_each_pair's_order": {"agree": 7, "disagree": 0, "too_close_to_tell": 3}, "mean_difference": 0.168, "mean_absolute_difference_as_percent_of_the_mean_size": 11.7, "mean_absolute_difference_in_changes_between_members_as_percent_of_their_mean_size": 10.0}, "rev-vdW-DF2 against r²SCAN+rVV10": {"on_each_member's_sign": {"agree": 5, "disagree": 0}, "on_each_pair's_order": {"agree": 5, "disagree": 0, "too_close_to_tell": 5}, "mean_difference": 0.004, "mean_absolute_difference_as_percent_of_the_mean_size": 3.9, "mean_absolute_difference_in_changes_between_members_as_percent_of_their_mean_size": 48.9}, "PBE0-D3(BJ) against r²SCAN+rVV10": {"on_each_member's_sign": {"agree": 5, "disagree": 0}, "on_each_pair's_order": {"agree": 6, "disagree": 0, "too_close_to_tell": 4}, "mean_difference": 0.234, "mean_absolute_difference_as_percent_of_the_mean_size": 16.3, "mean_absolute_difference_in_changes_between_members_as_percent_of_their_mean_size": 32.2}}}, {"quantity": "a typical barrier, in eV", "methods_and_checks": ["Plane-wave PAW DFT in VASP 6.6.1, at Γ, in periodic amorphous cells with no surface, which a learned potential quenched or annealed and DFT relaxed. The learned potential PET-MAD searched the bonds, and r²SCAN+rVV10 repeated a few. The other methods are single points at its structures. A molecule H–Y splits across a bond M–X, to give M–Y and X–H. It reacts, with no second one to help it, and energies have no zero-point term. A top is a path's highest saddle, and its barrier counts from the lowest minimum found before it, inside the film. A lowest value is among the few bonds that DFT repeated, and a typical one is a mean over about three near the potential's median. Energies over the free gas include the strain of making room in a cell of fixed volume, which a surface would spare, and which can outweigh the bonds' own energies in a dense film or for a large molecule. At a metal, Y usually ends among several cations, of which M is only one and needn't be the nearest, so a film's different bonds can give much the same products. In a silicate X may have no second Si, so that the reaction there cuts no bridge between two Si. These reactions missed our thin check against measurements: the lowest energies of reaction were about 1.1 eV (530%) too low, the measured ones lay between our lowest and typical ones, and one of three orders was wrong. In small molecules all four functionals put such tops about 0.2 eV (15%) under CCSD(T)'s, so their agreement doesn't bound the error. A typical value is also unsure by about 0.2 eV (11 to 27%), from the choice of bonds. In films with a metal, a harder search moved values by up to 0.4 eV (about half their size), and a large molecule's typical ones by far more."], "members": [{"member": "amorphous SiOₓ with x = 1.5", "note": "It's over 3 bonds. A doubt at one of them: The path's own end is only 0.17 eV under its top, so the way on to the products' lowest form may pass higher.", "r²SCAN+rVV10": 1.4, "r²SCAN": 1.41, "rev-vdW-DF2": 1.31, "PBE0-D3(BJ)": 1.55}, {"member": "amorphous SiOₓ with x = 1.75", "note": "It's over 3 bonds. The potential found a path of this reaction's own at only 12 of 24 random bonds.", "r²SCAN+rVV10": 1.81, "r²SCAN": 1.82, "rev-vdW-DF2": 1.78, "PBE0-D3(BJ)": 1.98}, {"member": "hydrogenated amorphous silicon carbide (SiC:H) with 42% H", "note": "It's over 3 bonds. The potential found a path of this reaction's own at only 23 of 40 random bonds. M and X stay bonded at 1 of them.", "r²SCAN+rVV10": 2.07, "r²SCAN": 2.07, "rev-vdW-DF2": 1.99, "PBE0-D3(BJ)": 2.14}, {"member": "hydrogenated amorphous silicon, with 10% H", "note": "It's over 2 bonds. The potential found a path of this reaction's own at only 14 of 24 random bonds.", "r²SCAN+rVV10": 0.68, "r²SCAN": 0.68, "rev-vdW-DF2": 0.53, "PBE0-D3(BJ)": 0.81}, {"member": "silicon-rich hydrogenated amorphous silicon nitride (SiN:H) with 13% H", "note": "It's over 3 bonds. The potential found a path of this reaction's own at only 12 of 24 random bonds.", "r²SCAN+rVV10": 1.78, "r²SCAN": 1.78, "rev-vdW-DF2": 1.72, "PBE0-D3(BJ)": 1.88}], "agreement": {"margin": 0.1, "all methods": {"on_each_member's_sign": {"agree": 5, "disagree": 0}, "on_each_pair's_order": {"agree": 9, "disagree": 0, "too_close_to_tell": 1}}, "r²SCAN against r²SCAN+rVV10": {"on_each_member's_sign": {"agree": 5, "disagree": 0}, "on_each_pair's_order": {"agree": 9, "disagree": 0, "too_close_to_tell": 1}, "mean_difference": 0.004, "mean_absolute_difference_as_percent_of_the_mean_size": 0.3, "mean_absolute_difference_in_changes_between_members_as_percent_of_their_mean_size": 0.9}, "rev-vdW-DF2 against r²SCAN+rVV10": {"on_each_member's_sign": {"agree": 5, "disagree": 0}, "on_each_pair's_order": {"agree": 9, "disagree": 0, "too_close_to_tell": 1}, "mean_difference": -0.082, "mean_absolute_difference_as_percent_of_the_mean_size": 5.3, "mean_absolute_difference_in_changes_between_members_as_percent_of_their_mean_size": 8.5}, "PBE0-D3(BJ) against r²SCAN+rVV10": {"on_each_member's_sign": {"agree": 5, "disagree": 0}, "on_each_pair's_order": {"agree": 9, "disagree": 0, "too_close_to_tell": 1}, "mean_difference": 0.124, "mean_absolute_difference_as_percent_of_the_mean_size": 8.0, "mean_absolute_difference_in_changes_between_members_as_percent_of_their_mean_size": 7.8}}}, {"quantity": "a typical energy of reaction, in eV", "methods_and_checks": ["Plane-wave PAW DFT in VASP 6.6.1, at Γ, in periodic amorphous cells with no surface, which a learned potential quenched or annealed and DFT relaxed. The learned potential PET-MAD searched the bonds, and r²SCAN+rVV10 repeated a few. The other methods are single points at its structures. A molecule H–Y splits across a bond M–X, to give M–Y and X–H. It reacts, with no second one to help it, and energies have no zero-point term. A top is a path's highest saddle, and its barrier counts from the lowest minimum found before it, inside the film. A lowest value is among the few bonds that DFT repeated, and a typical one is a mean over about three near the potential's median. Energies over the free gas include the strain of making room in a cell of fixed volume, which a surface would spare, and which can outweigh the bonds' own energies in a dense film or for a large molecule. At a metal, Y usually ends among several cations, of which M is only one and needn't be the nearest, so a film's different bonds can give much the same products. In a silicate X may have no second Si, so that the reaction there cuts no bridge between two Si. These reactions missed our thin check against measurements: the lowest energies of reaction were about 1.1 eV (530%) too low, the measured ones lay between our lowest and typical ones, and one of three orders was wrong. In small molecules all four functionals put such tops about 0.2 eV (15%) under CCSD(T)'s, so their agreement doesn't bound the error. A typical value is also unsure by about 0.2 eV (11 to 27%), from the choice of bonds. In films with a metal, a harder search moved values by up to 0.4 eV (about half their size), and a large molecule's typical ones by far more."], "members": [{"member": "amorphous SiOₓ with x = 1.5", "note": "It's over 3 bonds.", "r²SCAN+rVV10": -0.77, "r²SCAN": -0.62, "rev-vdW-DF2": -0.56, "PBE0-D3(BJ)": -0.5}, {"member": "amorphous SiOₓ with x = 1.75", "note": "It's over 3 bonds. The potential found a path of this reaction's own at only 12 of 24 random bonds.", "r²SCAN+rVV10": -0.95, "r²SCAN": -0.81, "rev-vdW-DF2": -0.68, "PBE0-D3(BJ)": -0.68}, {"member": "hydrogenated amorphous silicon carbide (SiC:H) with 42% H", "note": "It's over 3 bonds. The potential found a path of this reaction's own at only 23 of 40 random bonds. M and X stay bonded at 1 of them.", "r²SCAN+rVV10": -0.15, "r²SCAN": -0.02, "rev-vdW-DF2": 0.08, "PBE0-D3(BJ)": -0.01}, {"member": "hydrogenated amorphous silicon, with 10% H", "note": "It's over 2 bonds. The potential found a path of this reaction's own at only 14 of 24 random bonds.", "r²SCAN": -0.03, "rev-vdW-DF2": -0.15, "PBE0-D3(BJ)": -0.03}, {"member": "silicon-rich hydrogenated amorphous silicon nitride (SiN:H) with 13% H", "note": "It's over 3 bonds. The potential found a path of this reaction's own at only 12 of 24 random bonds.", "r²SCAN+rVV10": -0.93, "r²SCAN": -0.77, "rev-vdW-DF2": -0.61, "PBE0-D3(BJ)": -0.79}]}]}